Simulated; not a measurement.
{"film": "amorphous HfAl₂O₅", "guest": "Ti", "method": "Plane-wave PAW DFT in our DFT code, at Γ, in fixed periodic cells with one added atom of the guest. Many starts were proposed by a learned potential, and r²SCAN found every structure here, with a cutoff of 330 eV, coarse grids and a held total spin. Energies are single points at those structures, with a free spin and the program's search for lower electronic states, in r²SCAN, r²SCAN+rVV10 and PBEsol at 570 eV, and in HSE06 and DD-PBE0 at 510 eV. (The cutoffs are smooth, and the program's warnings quote their upper ends, 10% higher.) Another method may prefer another site, spin or path than r²SCAN's. DD-PBE0 is PBE0 with 1/ε∞ of exact exchange, here 0.3. A full shell with a wide gap was tested for a magnetic state only in r²SCAN. There is no spin–orbit coupling, and no thermal or zero-point term. A cell's highest filled and lowest empty Kohn–Sham levels are given where they lie at the guest, shifted for its images, which can put them outside the gap.", "cells": "The film is modelled by 6 periodic cells, with no surface, which were chosen from 8 for a low energy and a wide gap. First the learned potential PET-MAD-S 1.6 quenched them from the melt at a median rate of about 70 K/ps, with springs to keep hot anions from pairing. r²SCAN, in an earlier build of our DFT code, then aged each by keeping whichever of over 100 local disturbances lowered it, and r²SCAN+rVV10 relaxed it to zero stress. This record uses 2 of them.", "check_against_measurements": "We found no measured energy of solution or charge level to check these against. Ten ions' bonds in silica, two silicate glasses and As₂Se₃ were a mean of 3.7% from those in X-ray absorption, and mostly too long, which missed our mark of 3%. The measured ions have compensating charges nearby, which these lack, and six are in a glass of another composition.", "known_errors": "Cells scatter by a median 0.14 eV, and in 10 trials another seed's first search moved the stablest energy by a mean of 0.15 eV (each about 6% of a typical one), and at worst by 0.65 eV. In cells four times as large, 9 energies at charge +1 moved by a mean of 0.02 eV (about 1%), 16 at +2 by 0.10 eV (2%), and 10 at higher charges by 0.25 eV (5%), and at worst by 0.53 eV. About a tenth of charged sites have a potential that is centred away from the guest, and can be further off. VASP's r²SCAN, at the same structures, differed from 21 energies of solution by a mean of 0.04 eV (1.5%). A search twice as hard found a site over 0.1 eV lower for 16 of 81 charges, and ended that much higher for 3. Real films have rarer and deeper sites, and other defects, than a few small cells do, and their density may differ.", "film_alone": {"atoms_in_a_cell": {"Al": 28, "Hf": 14, "O": 70}, "density_g_per_cm3": 5.83, "r²SCAN_permittivity_at_Γ_as_a_median_of_three_cells": {"static": 13.56, "optical": 3.38}, "gap_at_Γ_eV": {"r²SCAN": 4.77, "r²SCAN+rVV10": 4.72, "PBEsol": 4.12, "HSE06": 5.89, "DD-PBE0": 7.15}}, "definitions": "An energy of solution is that of moving one atom from its own crystal (hcp Ti, relaxed in each semilocal method on a dense mesh), or from the vacuum, to the lowest site found in a cell. Any electrons go to or from the middle of that method's gap. A real contact sets another Fermi level, and each eV higher adds the charge × 1 eV, so a negative energy needn't mean that the metal dissolves. A charge is the whole cell's, and needn't be the guest's oxidation state. Its images are corrected by Kumagai and Oba's scheme. Charges from 0 to +4 were tried. A learned potential relaxed over 100 starts in a cell, in its voids and its bonds, and at each charge r²SCAN relaxed the lowest few and some others. In cell 1 r²SCAN also started from low sites found there for Sn, Ga and Mo. In cell 2 r²SCAN also started from low sites found there for Ta, Ir and Mo. The guest replaces no atom, so a slow reaction with the film could end lower. A charge has values only if r²SCAN leaves no loose electron, hole or spin in the film in at least half of the cells, though the film's own bonds may take up or give a pair of electrons. A level under 0 or over the gap lies in a band. Two of the film's atoms count as bonded up to 0.33 Å over their covalent radii's sum, unless both are Si, Ge, B or P and they share two or more N, O or C neighbours. A bond is listed as broken or made only if their distance also changes by over 0.5 Å, and a metal's contacts with metals, Si or Ge aren't listed.", "stablest_charge_at_mid-gap": {"r²SCAN": "+4", "r²SCAN+rVV10": "+4", "PBEsol": "+4", "HSE06": "+4", "DD-PBE0": "+4"}, "its_mean_energy_of_solution_eV": {"from_its_crystal": {"r²SCAN": -3.04, "r²SCAN+rVV10": -3.26, "PBEsol": -2.82}, "from_the_free_atom": {"r²SCAN": -7.69, "r²SCAN+rVV10": -8.14, "PBEsol": -8.65, "HSE06": -8.12, "DD-PBE0": -8.34}}, "references'_moments_μB": {"the_free_atom": {"r²SCAN": 4.0, "r²SCAN+rVV10": 4.0, "PBEsol": 4.0, "HSE06": 2.0, "DD-PBE0": 2.0}}, "mean_charge_levels_over_the_valence_edge_eV": {"r²SCAN": {"+4/+3": 2.66, "+3/+2": 3.46, "+2/+1": 3.5, "+1/0": 3.63}, "r²SCAN+rVV10": {"+4/+3": 2.65, "+3/+2": 3.42, "+2/+1": 3.49, "+1/0": 3.63}, "PBEsol": {"+4/+3": 2.63, "+3/+2": 2.99, "+2/0": 3.04}, "HSE06": {"+4/+3": 3.21, "+3/+1": 4.36, "+1/0": 4.53}, "DD-PBE0": {"+4/+3": 3.82, "+3/+1": 5.11, "+1/0": 5.29}}, "methods_agree_on": {"the_stablest_charge": true, "the_sign_from_its_crystal": true, "the_sign_from_the_free_atom": true}, "by_charge": {"0": {"mean_from_its_crystal_eV": {"r²SCAN": 0.66, "r²SCAN+rVV10": 0.48, "PBEsol": 0.63}, "mean_from_the_free_atom_eV": {"r²SCAN": -3.98, "r²SCAN+rVV10": -4.39, "PBEsol": -5.2, "HSE06": -3.44, "DD-PBE0": -3.29}, "r²SCAN_lowest_sites": {"cell 1": {"from_its_crystal_eV": 1.49, "film's_bonds_changed": {"broken": {"Al–O": 3, "Hf–O": 1}, "made": {"Al–O": 2, "Hf–O": 1}}, "neighbours_Å": "O 1.94, O 2.13, O 2.22, O 2.22, O 2.25, O 2.84", "guest's_Bader_charge_e": 1.34, "cell's_moment_μB": 0.0, "guest's_Hirshfeld_moment_μB": 0.38, "lowest_empty_level": {"over_the_film's_valence_edge_eV": 4.62, "share_on_the_guest": 0.52}, "atoms_within_3.6_Å_of_the_guest_xyz": "O -0.15 0.02 -1.93; O -0.76 -1.05 1.69; O 1.90 1.09 -0.39; O 1.48 -1.66 0.00; O 0.01 1.35 1.80; Hf -0.33 -2.70 0.48; O -2.63 0.82 0.66; Al 0.13 -0.11 2.88; Hf -1.56 -1.39 -2.09; Hf 0.81 1.74 -2.28; Hf 1.05 2.77 0.53; Al -1.71 2.05 1.57; O -1.10 3.05 0.19; O 0.03 -2.79 -1.81; Al 3.34 0.11 -0.44; Al 2.31 -1.83 1.65"}, "cell 2": {"from_its_crystal_eV": -0.17, "film's_bonds_changed": {"broken": {"Al–O": 10, "Hf–O": 8}, "made": {"Al–O": 13, "Hf–O": 5}}, "neighbours_Å": "O 1.98, O 2.11, O 2.14, O 2.16, Hf 2.83, O 2.86", "guest's_Bader_charge_e": 1.32, "cell's_moment_μB": 2.0, "guest's_Hirshfeld_moment_μB": 1.26, "highest_filled_level": {"over_the_film's_valence_edge_eV": 3.58, "share_on_the_guest": 0.63}, "lowest_empty_level": {"over_the_film's_valence_edge_eV": 4.71, "share_on_the_guest": 0.23}, "atoms_within_3.6_Å_of_the_guest_xyz": "O 0.12 -1.81 0.80; O -1.03 0.88 1.61; O 0.19 -1.12 -1.81; O -0.22 2.10 -0.47; Hf 2.58 0.37 1.09; O 1.24 -0.18 2.57; Hf 1.76 -2.24 -0.52; Hf -2.19 2.07 0.38; O -3.12 0.02 0.23; Al 1.32 2.99 -0.32; O 1.96 2.47 1.20; Al -0.56 2.72 -2.16; Al -0.97 -2.52 -2.31"}}}, "+1": {"mean_from_its_crystal_eV": {"r²SCAN": -0.58, "r²SCAN+rVV10": -0.79, "PBEsol": -0.35}, "mean_from_the_free_atom_eV": {"r²SCAN": -5.23, "r²SCAN+rVV10": -5.66, "PBEsol": -6.17, "HSE06": -5.03, "DD-PBE0": -5.01}, "r²SCAN_lowest_sites": {"cell 1": {"from_its_crystal_eV": 0.34, "charge_correction_in_that_eV": 0.11, "film's_bonds_changed": {"broken": {"Al–O": 11, "Hf–O": 6}, "made": {"Al–O": 3, "Hf–O": 6}}, "neighbours_Å": "O 1.95, O 2.02, O 2.04, O 2.18, O 2.81", "guest's_Bader_charge_e": 1.26, "cell's_moment_μB": 1.0, "guest's_Hirshfeld_moment_μB": 1.02, "lowest_empty_level": {"over_the_film's_valence_edge_eV": 4.53, "share_on_the_guest": 0.42}, "atoms_within_3.6_Å_of_the_guest_xyz": "O -0.24 0.84 1.75; O 1.73 -0.99 -0.31; O -0.43 0.67 -1.88; O -0.51 -1.74 -1.22; O 1.99 1.67 -1.08; Al 0.35 2.40 -1.48; Al 1.05 -2.60 -0.88; Hf -2.37 0.90 1.56; Al -0.03 -0.54 2.92; O -0.08 3.03 0.16; Al -2.23 -1.89 -0.86; Al -2.19 1.20 -1.84; Al -0.02 -1.01 -2.96; O 0.09 -2.27 2.38; O -2.70 1.86 -0.30; Hf 3.24 0.16 -0.59; O 1.83 -0.68 2.74; O -2.00 -0.82 2.73; O -2.99 -0.50 -1.75"}, "cell 2": {"from_its_crystal_eV": -1.51, "charge_correction_in_that_eV": 0.12, "film's_bonds_changed": {"broken": {"Al–O": 10, "Hf–O": 8}, "made": {"Al–O": 13, "Hf–O": 5}}, "neighbours_Å": "O 1.94, O 2.06, O 2.07, O 2.17, O 2.51, Hf 2.91", "guest's_Bader_charge_e": 1.43, "cell's_moment_μB": 1.0, "guest's_Hirshfeld_moment_μB": 0.74, "highest_filled_level": {"over_the_film's_valence_edge_eV": 2.87, "share_on_the_guest": 0.61}, "lowest_empty_level": {"over_the_film's_valence_edge_eV": 3.96, "share_on_the_guest": 0.59}, "atoms_within_3.6_Å_of_the_guest_xyz": "O 0.04 -1.83 0.66; O -1.13 0.87 1.48; O 0.15 -0.95 -1.84; O -0.23 2.08 -0.59; O 1.14 -0.09 2.23; Hf 1.76 -2.18 -0.63; Hf 2.70 0.46 1.00; Hf -2.24 2.15 0.26; O -3.15 0.10 0.09; Al 1.26 3.06 -0.41; O 1.95 2.53 1.09; Hf 0.98 -2.21 2.51; Hf -0.55 0.52 3.44; Al -0.98 -2.41 -2.40"}}}, "+2": {"mean_from_its_crystal_eV": {"r²SCAN": -1.7, "r²SCAN+rVV10": -1.91, "PBEsol": -1.33}, "mean_from_the_free_atom_eV": {"r²SCAN": -6.34, "r²SCAN+rVV10": -6.79, "PBEsol": -7.15, "HSE06": -6.43, "DD-PBE0": -6.52}, "r²SCAN_lowest_sites": {"cell 1": {"from_its_crystal_eV": -1.28, "charge_correction_in_that_eV": 0.43, "film's_bonds_changed": {"broken": {"Al–O": 12, "Hf–O": 2}, "made": {"Al–O": 6, "Hf–O": 4}}, "neighbours_Å": "O 2.02, O 2.12, O 2.18, O 2.18, O 2.38", "guest's_Bader_charge_e": 1.57, "cell's_moment_μB": 2.0, "guest's_Hirshfeld_moment_μB": 1.65, "highest_filled_level": {"over_the_film's_valence_edge_eV": 3.7, "share_on_the_guest": 0.79}, "atoms_within_3.6_Å_of_the_guest_xyz": "O 0.95 1.78 -0.10; O -1.81 0.38 -1.03; O 2.05 -0.72 -0.21; O -1.27 0.94 1.51; O -1.52 -1.75 0.53; Al 2.59 1.14 0.00; O 0.50 -1.37 -2.53; Al -2.46 1.58 0.26; Al -2.14 -0.68 1.96; Al -2.84 -1.10 -0.57; Al 2.05 -1.64 -1.70; O -0.73 -0.92 3.04; O -0.07 1.66 -2.84; Al -1.77 1.18 -2.61; Al 1.15 2.63 -1.80; Al -0.53 0.92 3.25; O 3.08 0.38 1.63; O -3.48 0.00 0.78; O 2.68 1.59 -1.78"}, "cell 2": {"from_its_crystal_eV": -2.11, "charge_correction_in_that_eV": 0.51, "film's_bonds_changed": {"broken": {"Al–O": 10, "Hf–O": 8}, "made": {"Al–O": 13, "Hf–O": 5}}, "neighbours_Å": "O 1.83, O 1.98, O 2.11, O 2.12, O 2.36", "guest's_Bader_charge_e": 1.63, "cell's_moment_μB": 0, "highest_filled_level": {"over_the_film's_valence_edge_eV": 1.62, "share_on_the_guest": 0.49}, "lowest_empty_level": {"over_the_film's_valence_edge_eV": 3.22, "share_on_the_guest": 0.61}, "atoms_within_3.6_Å_of_the_guest_xyz": "O 0.08 -1.75 0.51; O -1.13 0.88 1.37; O 0.18 -0.91 -1.89; O -0.20 1.99 -0.70; O 1.12 -0.07 2.07; Hf 1.79 -2.21 -0.79; Hf 2.80 0.47 0.94; Hf -2.26 2.14 0.15; O -3.14 0.10 -0.02; O 1.95 2.49 0.98; Al 1.28 3.04 -0.52; Hf 1.01 -2.20 2.41; Hf -0.53 0.52 3.35; Al -0.96 -2.41 -2.49"}}}, "+3": {"mean_from_its_crystal_eV": {"r²SCAN": -2.76, "r²SCAN+rVV10": -2.97, "PBEsol": -2.26}, "mean_from_the_free_atom_eV": {"r²SCAN": -7.41, "r²SCAN+rVV10": -7.85, "PBEsol": -8.08, "HSE06": -7.85, "DD-PBE0": -8.09}, "r²SCAN_lowest_sites": {"cell 1": {"from_its_crystal_eV": -2.24, "charge_correction_in_that_eV": 1.09, "film's_bonds_changed": {"broken": {"Al–O": 12, "Hf–O": 2}, "made": {"Al–O": 6, "Hf–O": 5}}, "neighbours_Å": "O 1.83, O 2.02, O 2.09, O 2.09, O 2.42, O 2.83", "guest's_Bader_charge_e": 1.98, "cell's_moment_μB": 1.0, "guest's_Hirshfeld_moment_μB": 0.89, "highest_filled_level": {"over_the_film's_valence_edge_eV": 1.84, "share_on_the_guest": 0.82}, "lowest_empty_level": {"over_the_film's_valence_edge_eV": 3.16, "share_on_the_guest": 0.78}, "atoms_within_3.6_Å_of_the_guest_xyz": "O 0.89 1.59 -0.02; O -1.76 0.29 -0.96; O -1.19 0.81 1.51; O 1.92 -0.83 -0.09; O -1.48 -1.83 0.56; Al 2.62 1.05 0.08; O 0.48 -1.44 -2.39; Al -2.49 1.50 0.33; Al -2.12 -0.78 2.02; Al -2.84 -1.19 -0.50; Al 2.06 -1.74 -1.60; O -0.07 1.59 -2.77; Al -1.78 1.11 -2.56; O -0.70 -1.01 3.10; Al 1.15 2.59 -1.83; Al -0.50 0.82 3.32; O 2.64 1.54 -1.68; O 3.10 0.28 1.67; O -3.44 -0.07 0.84; O -1.93 2.94 -0.58"}, "cell 2": {"from_its_crystal_eV": -3.28, "charge_correction_in_that_eV": 0.68, "film's_bonds_changed": {"broken": {"Al–O": 11, "Hf–O": 15}, "made": {"Al–O": 8, "Hf–O": 14}}, "neighbours_Å": "O 1.92, O 1.95, O 1.95, O 2.02, O 2.03", "guest's_Bader_charge_e": 2.0, "cell's_moment_μB": 1.0, "guest's_Hirshfeld_moment_μB": 0.83, "highest_filled_level": {"over_the_film's_valence_edge_eV": 3.13, "share_on_the_guest": 0.76}, "atoms_within_3.6_Å_of_the_guest_xyz": "O 1.87 0.44 0.01; O -0.92 1.07 -1.35; O -1.72 -0.70 0.59; O 0.00 -1.65 -1.17; O -0.40 1.25 1.55; Al -1.40 -0.03 2.30; Al 2.35 0.10 -1.62; O -0.25 -1.48 2.55; Hf -1.82 -2.30 -0.69; Al -1.04 2.78 1.01; O 1.43 0.86 -2.85; Al -0.30 1.57 -2.93; O 2.35 0.21 2.52; O 2.41 -1.63 -1.88; O -2.71 -1.05 -1.96; Hf -2.98 1.03 -1.57; O 0.21 3.52 -0.12; Al 3.36 0.56 1.08"}}}, "+4": {"mean_from_its_crystal_eV": {"r²SCAN": -3.04, "r²SCAN+rVV10": -3.26, "PBEsol": -2.82}, "mean_from_the_free_atom_eV": {"r²SCAN": -7.69, "r²SCAN+rVV10": -8.14, "PBEsol": -8.65, "HSE06": -8.12, "DD-PBE0": -8.34}, "r²SCAN_lowest_sites": {"cell 1": {"from_its_crystal_eV": -2.18, "charge_correction_in_that_eV": 1.86, "film's_bonds_changed": {"broken": {"Al–O": 10, "Hf–O": 3}, "made": {"Al–O": 5, "Hf–O": 6}}, "neighbours_Å": "O 1.78, O 1.83, O 1.89, O 2.01, O 2.22, O 2.23", "guest's_Bader_charge_e": 2.27, "cell's_moment_μB": 0, "lowest_empty_level": {"over_the_film's_valence_edge_eV": 2.42, "share_on_the_guest": 0.7}, "atoms_within_3.6_Å_of_the_guest_xyz": "O 1.48 -0.95 -0.27; O -1.07 -1.17 -0.92; O -0.64 -0.30 1.75; O 0.84 1.35 -1.23; O -1.36 1.73 0.30; O 1.19 1.46 1.21; Al 0.20 2.58 -0.04; Al 1.00 0.36 2.60; Al -2.23 0.76 1.73; Hf 0.40 -2.71 -1.18; Hf 2.93 0.89 -0.89; O 0.01 -3.16 0.83; O -3.40 -0.20 0.65; Hf -2.95 -1.95 -0.52"}, "cell 2": {"from_its_crystal_eV": -3.91, "charge_correction_in_that_eV": 1.44, "film's_bonds_changed": {"broken": {"Al–O": 11, "Hf–O": 14}, "made": {"Al–O": 8, "Hf–O": 13}}, "neighbours_Å": "O 1.80, O 1.87, O 1.90, O 1.91, O 1.95", "guest's_Bader_charge_e": 2.32, "cell's_moment_μB": 0, "lowest_empty_level": {"over_the_film's_valence_edge_eV": 3.03, "share_on_the_guest": 0.73}, "atoms_within_3.6_Å_of_the_guest_xyz": "O -0.80 1.01 -1.26; O -1.58 -0.73 0.70; O 1.86 0.38 0.10; O 0.09 -1.65 -0.95; O -0.31 1.15 1.55; Al -1.32 -0.07 2.43; Al 2.45 0.07 -1.51; Hf -1.77 -2.37 -0.57; Al -0.94 2.75 1.16; O -0.22 -1.52 2.75; O 1.49 0.82 -2.73; Al -0.21 1.57 -2.86; O -2.59 -1.07 -1.84; Hf -2.95 1.01 -1.48; O 2.48 -1.66 -1.76; O 0.28 3.47 -0.01; O 2.39 0.17 2.62; O -2.63 2.33 0.53"}}}}, "doubts": ["Some of these results are doubtful; see the notes after them."], "notes_on_the_results": {"doubts": ["At charge 0 in cell 1, the state in r²SCAN, r²SCAN+rVV10, HSE06 and DD-PBE0 has opposite spins on different atoms, but the structure was found without spin.", "At charge 0 in cell 1, the film ends 0.06 eV lower in r²SCAN once the guest is taken out again, and that gain isn't counted.", "At charge +1 in cell 1, the charge may only just stay at the guest, as it didn't in the search's first look, which can have been at another site.", "At charge +1 in cell 1, the film ends 0.92 eV lower in r²SCAN once the guest is taken out again, and that gain isn't counted.", "At charge +2 in cell 1, the film ends 1.15 eV lower in r²SCAN once the guest is taken out again, and that gain isn't counted.", "At charge +2, the cells' sites rank quite differently in PBEsol than in r²SCAN, so the mean there is probably too high, and its levels unsure.", "At charge +3 in cell 1, the film ends 1.15 eV lower in r²SCAN once the guest is taken out again, and that gain isn't counted.", "At charge +4 in cell 1, the film ends 1.14 eV lower in r²SCAN once the guest is taken out again, and that gain isn't counted."]}, "run_times": ["the guest's starting places, by geometry alone, 2 runs: 10 s each on 4 vCPUs (AMD EPYC 9755).", "relaxations with a learned potential, and not DFT, 20 runs (113 atoms): 4 to 24 s each on one shared H100.", "relaxations at each charge, in r²SCAN at the searches' cutoff, in our DFT code, 2 runs (113 atoms): 182 to 212 s each on one H100.", "relaxations at each charge, in r²SCAN at the searches' cutoff, in our DFT code, 12 runs (113 atoms): 127 to 2,351 s each on 4 vCPUs (AMD EPYC, AMD EPYC 9755, Intel Xeon).", "relaxations of the film with the guest taken out, in r²SCAN at the searches' cutoff, in our DFT code, 12 runs (112 atoms): 61 to 1,096 s each on 4 vCPUs (AMD EPYC 9755).", "single points in r²SCAN, with the search for lower states, in our DFT code, 12 runs (112 atoms): 63 to 601 s each on 8 vCPUs (AMD EPYC 9755).", "single points in r²SCAN, then r²SCAN+rVV10, then PBEsol, with the search for lower states, in our DFT code, 12 runs (112 to 113 atoms): 82 to 624 s each on 8 vCPUs (AMD EPYC, AMD EPYC 9755).", "single points in HSE06, then DD-PBE0, with the search for lower states, in our DFT code, 2 runs (112 atoms): 20 to 22 s each on one H200.", "single points in HSE06, then DD-PBE0, with the search for lower states, in our DFT code, 10 runs (113 atoms): 18 to 111 s each on one H100.", "the free atom in r²SCAN, in our DFT code (1 atoms): 245 s on 8 vCPUs (AMD EPYC).", "the free atom in r²SCAN+rVV10, in our DFT code (1 atoms): 95 s on 8 vCPUs (AMD EPYC).", "the free atom in PBEsol, in our DFT code (1 atoms): 60 s on 8 vCPUs (AMD EPYC).", "the free atom in HSE06, in our DFT code (1 atoms): 80 s on 8 vCPUs (AMD EPYC).", "the free atom in DD-PBE0, in our DFT code (1 atoms): 155 s on 8 vCPUs (Intel Xeon).", "the guest's own crystal, relaxed in r²SCAN, in our DFT code (2 atoms): 14 s on 8 vCPUs (AMD EPYC).", "the guest's own crystal, relaxed in r²SCAN+rVV10, in our DFT code (2 atoms): 18 s on 8 vCPUs (AMD EPYC).", "the guest's own crystal, relaxed in PBEsol, in our DFT code (2 atoms): 10 s on 8 vCPUs (AMD EPYC)."]}